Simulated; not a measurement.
{"formula": "TiFe4Au", "space_group": "F-43m", "property": "orbital make-up of the electronic states", "method": {"name": "r²SCAN, with Löwdin's projections of the states", "program": "our DFT code", "known_error": "In our tests on 61 crystals, our DFT code and VASP agreed within 0.05 eV on a centre and 1 point on a share nine times in ten, but another choice of orbitals often changes a share by 10 to 60% of itself, and typically moves a centre by 0.1 eV, or by 0.3 for an early metal's d and 0.7 for a metal's p."}, "notes": ["Our DFT code projects the states on free atoms' orbitals, made orthogonal by Löwdin's method, and our own script averages over energy, so counts and shares are approximate.", "A shell's centre is the mean energy of the middle 80% of its filled states, over all its element's atoms, and its marks are the means around their 10% and 90% points. Its count includes its share of the bonds, so a formally empty shell has one too.", "Energies are from the Fermi level, and states are counted down to −12 eV, or −17 for Ti 3d. A shell may have gaps between its marks, so its centre is a mean and needn't be a level. Weight in a distant band can pull a mark far out, and the centre too.", "Densities of states are of both spins, and are converged to about 5%, except beside narrow peaks and in dips. Those at the Fermi level are averaged over about 0.1 eV, so beside a steep edge they take in its tail.", "The rest of the states lies in shells that aren't named, such as most elements' outer s, or in no orbital, as between the atoms. Most metals' empty p shells aren't projected on, so their neighbours' counts and shares take in part of that weight.", "These states are calculated without spin–orbit coupling, which would split Au 5d.", "The remaining notes are on the crystal's structure and ground state.", "r²SCAN puts the magnetic metals Cr, Fe and Co too low in energy beside many of their compounds, so one that has been made can seem unstable, most of all where that element is among its competing phases.", "r²SCAN can give a metal moments that are too large, or that the real one lacks, and can choose the wrong order."], "values": {"filled_shells": {"Ti 3d": {"electrons_per_atom": 2.9, "centre_eV": -1.94, "lower_mark_eV": -5.1, "upper_mark_eV": -0.5}, "Fe 3d": {"electrons_per_atom": 6.8, "centre_eV": -2.67, "lower_mark_eV": -4.8, "upper_mark_eV": -1.0}, "Au 5d": {"electrons_per_atom": 9.6, "centre_eV": -5.36, "lower_mark_eV": -6.1, "upper_mark_eV": -3.0}}, "states_at_the_fermi_level_per_eV_per_atom": 0.47, "mean_states_per_eV_per_atom_in_ranges_from_the_fermi_level": {"−1.5 to 0 eV": 0.91, "−0.3 to 0 eV": 0.28, "0 to 0.3 eV": 1.07, "0 to 1.5 eV": 0.75}, "shares_at_the_fermi_level_percent": {"Fe 3d": 53, "Ti 3d": 28, "Au 5d": 3, "the rest": 16}, "states_at_the_fermi_level_per_eV_per_atom_of_its_element": {"Ti 3d": 0.79, "Fe 3d": 0.38, "Au 5d": 0.086}}, "structure": {"cell": {"a": 6.859}, "sites": [["Ti", "4a", 0, 0, 0], ["Fe", "16e", 0.6263, 0.6263, 0.6263], ["Au", "4c", 0.25, 0.25, 0.25]], "relaxed_in": "r²SCAN", "starting_structure": "a calculated one from the Alexandria database"}, "ground_state": {"method": "r²SCAN", "program": "our DFT code", "energy_above_hull_meV_per_atom": 69, "magnetic_order": "ferrimagnetic"}, "notes_on_the_results": {"notes": ["Within 1.5 eV of the Fermi level the density of states, per eV and atom and averaged over about 0.1 eV, is highest (1.74) at −1.40 eV. Within 1.5 eV of the Fermi level it is lowest (0.25) at −0.15 eV."]}, "run_times": {"this_property": ["Our DFT code, r²SCAN single point with density of states (6 atoms, 9×9×9 k-mesh, 17×17×17 k-mesh for the density of states, spin-polarised): 89 s on 4 vCPUs (AMD EPYC)."]}}